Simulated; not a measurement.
{"formula": "Cs2Au2P2S6", "space_group": "C2/m", "property": "orbital make-up of the electronic states", "method": {"name": "r²SCAN+rVV10, with Löwdin's projections of the states", "program": "our DFT code", "known_error": "In our tests on 61 crystals, our DFT code and VASP agreed within 0.05 eV on a centre and 1 point on a share nine times in ten, but another choice of orbitals often changes a share by 10 to 60% of itself, and typically moves a centre by 0.1 eV, or by 0.3 for an early metal's d and 0.7 for a metal's p."}, "notes": ["Our DFT code projects the states on free atoms' orbitals, made orthogonal by Löwdin's method, and our own script averages over energy, so counts and shares are approximate.", "A shell's centre is the mean energy of the middle 80% of its filled states, over all its element's atoms, and its marks are the means around their 10% and 90% points. Its count includes its share of the bonds, so a formally empty shell has one too.", "Energies are from the valence-band top, and states are counted down to −12 eV, or −17 for Cs 5p, P 3p and S 3p. A shell may have gaps between its marks, so its centre is a mean and needn't be a level. Weight in a distant band can pull a mark far out, and the centre too.", "The shares of the highest filled and the lowest empty state are means over any states that are degenerate with them. Those within 0.3 eV can differ, since a flatter band nearby can outweigh that state.", "The empty d shell of Cs isn't projected on, so the other atoms' shares take in part of that weight.", "These states are calculated without spin–orbit coupling, which would split Au 5d and Cs 5p.", "The remaining notes are on the crystal's structure and ground state.", "The gap in r²SCAN+rVV10 is typically 20 to 30% too narrow, by our tests."], "caution": "Some of these results are doubtful; see the notes after them.", "structure": {"cell": {"a": 12.505, "b": 7.084, "c": 7.908, "beta": 112.01}, "sites": [["Cs", "4i", 0.2063, 0, 0.732], ["Au", "4g", 0, 0.2545, 0], ["P", "4i", 0.4708, 0, 0.3462], ["S", "4i", 0.3007, 0, 0.2289], ["S", "8j", 0.0528, 0.2568, 0.3112]], "relaxed_in": "r²SCAN+rVV10", "starting_structure": "a calculated one, made by putting other elements into a structure from the Materials Project or the Crystallography Open Database and relaxing it with the learned potential PET-OMat"}, "values": {"filled_shells": {"Cs 5p": {"electrons_per_atom": 6.0, "centre_eV": -7.29, "lower_mark_eV": -7.4, "upper_mark_eV": -6.7}, "Au 5d": {"electrons_per_atom": 9.6, "centre_eV": -2.89, "lower_mark_eV": -4.7, "upper_mark_eV": -1.5}, "P 3p": {"electrons_per_atom": 2.9, "centre_eV": null, "lower_mark_eV": null, "upper_mark_eV": -2.6}, "S 3p": {"electrons_per_atom": 4.6, "centre_eV": -2.48, "lower_mark_eV": -6.3, "upper_mark_eV": -0.5}}, "shares_within_0.3_eV_of_the_valence_band_top_percent": {"S 3p": 86, "Au 5d": 10, "P 3p": 1, "the rest": 3}, "shares_within_0.3_eV_of_the_conduction_band_bottom_percent": {"S 3p": 19, "P 3p": 16, "Au 5d": 2, "the rest": 63}, "shares_of_the_highest_filled_state_percent": {"S 3p": 90, "Au 5d": 9, "the rest": 1}, "shares_of_the_lowest_empty_state_percent": {"S 3p": 21, "P 3p": 11, "Au 5d": 2, "the rest": 65}}, "ground_state": {"method": "r²SCAN+rVV10", "program": "our DFT code", "energy_above_hull_meV_per_atom": 0, "magnetic_order": "none"}, "notes_on_the_results": {"notes": ["Part of P 3p lies far down, among the s bands, which pull its lower mark down to −13.2 eV, and can pull its centre too, which comes out at −7.01 eV, so neither is given as a value.", "The highest energy at which Cs 5p holds most of the states is −6.95 eV, and the next band begins 0.35 eV above that.", "The rest of the states lies in shells that aren't named, such as most elements' outer s, or in no orbital, as between the atoms. At the conduction-band bottom it is so large that the named shells are a poor description. Most metals' empty p shells aren't projected on, so their neighbours' counts and shares take in part of that weight."]}, "run_times": {"this_property": ["Our DFT code, r²SCAN+rVV10 single point with density of states (12 atoms, 100 k-points, 800-point k-mesh for the density of states): 41 s on 16 vCPUs (Intel Xeon)."]}}